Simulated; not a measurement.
{"formula": "AgAl2O2(PO4)", "space_group": "C2/c", "property": "band gap", "method": {"name": "HSE06, without phonons or spin–orbit coupling, but for the values that name the coupling", "program": "dft", "known_error": "In our tests on crystals other than halides to which it gave 4 to 6 eV, HSE06 missed 14 measured band gaps by 0.4 eV on average, nearly always too narrow, and 28 edges of absorption by as much, either way."}, "notes": ["Coordinates of k are in the reciprocal axes of the conventional cell."], "values": {"band_gap_eV": 4.65, "gap_type": "indirect", "valence_top_at": "zone-boundary point k = (0, 1, 0)", "conduction_bottom_at": "Γ", "least_direct_gap_eV": 4.85, "least_direct_gap_at": "Γ", "band_gap_with_spin_orbit_eV": 4.61}, "structure": {"cell": {"a": 8.446, "b": 10.859, "c": 5.694, "beta": 113.92}, "sites": [["Ag", "4e", 0, 0.1016, 0.25], ["Al", "8f", 0.1278, 0.4224, 0.1531], ["P", "4e", 0, 0.8032, 0.25], ["O", "8f", 0.0831, 0.2733, 0.9942], ["O", "8f", 0.1242, 0.4486, 0.4607], ["O", "8f", 0.1344, 0.1106, 0.7147]], "relaxed_in": "r²SCAN", "starting_structure": "a calculated one from the Alexandria database"}, "ground_state": {"method": "r²SCAN", "program": "dft", "energy_above_hull_meV_per_atom": 78, "band_gap_eV": 3.29, "magnetic_order": "none"}, "notes_on_the_results": {"notes": ["The gap with spin–orbit coupling is HSE06's, less the 0.04 eV that the coupling takes from the gap in r²SCAN on this structure."]}, "run_times": {"this_property": ["HSE06 single point with band energies (20 atoms, 24 k-points, bands at 3 k-points): 17 s on 16 vCPUs (AMD EPYC).", "r²SCAN+SOC single point with band energies (20 atoms, 36 k-points, with a search for the band edges over many further k-points): 14 s on 16 vCPUs (AMD EPYC).", "Together these used 8.3 vCPU-minutes.", "Of these, the runs added for a study of the band edges with spin–orbit coupling (methods run: r²SCAN+SOC) used 3.7 vCPU-minutes.", "A calculation may also rest on runs that weren't added for it."]}}